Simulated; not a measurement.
{"formula": "MnGe", "space_group": "C2/m", "property": "magnetic moments under pressure", "method": {"name": "r²SCAN, from cells of slightly less and more volume with the shape and atoms relaxed, at 0 K", "program": "dft", "known_error": "In our tests of r²SCAN on three strongly magnetic metals, the net moment's fall with pressure was within 12% of the measured one in two of them, but three times too small in YFe₂, and in 29 crystals whose d ln m/d ln V was 1 or more, another meta-GGA found no magnetic order in half, and typically differed by a factor of two in the rest."}, "notes": ["r²SCAN can give V, Cr or Mn moments that are too large, or that the real metal lacks, and may then make it far too soft. In one test, on ten metals in which a third or more of the atoms were of those elements and had at least 1 μB, three bulk moduli were 24 to 43% below the measured ones, and the rest within 18%.", "The remaining notes are on the crystal's structure and ground state.", "r²SCAN can give a metal moments that are too large, or that the real one lacks, and can choose the wrong order.", "r²SCAN's large moments on Mn made several metals' volumes over 5% too large in our tests."], "caution": "The crystal's structure or ground state is in some doubt; see the notes after the results.", "values": {"log_moment_slope_with_log_volume": 0.87, "hydrostatic_bulk_modulus_GPa": 70.0}, "measured": ["Measured on MnGe (cubic B20, P213): bulk modulus 106 GPa (powder, neutron diffraction under pressure)."], "structure": {"cell": {"a": 12.15, "b": 3.611, "c": 6.471, "beta": 114.19}, "sites": [["Mn", "2a", 0, 0, 0], ["Mn", "2c", 0, 0, 0.5], ["Mn", "4i", 0.2473, 0, 0.3146], ["Ge", "4i", 0.1763, 0, 0.8889], ["Ge", "4i", 0.413, 0, 0.7055]], "relaxed_in": "r²SCAN", "starting_structure": "a calculated one from the Open Quantum Materials Database"}, "ground_state": {"method": "r²SCAN", "program": "dft", "energy_above_hull_meV_per_atom": 53, "magnetic_order": "antiferromagnetic"}, "notes_on_the_results": {"notes": ["With 2% less and more volume (steps of 0.02 in ln V), and the shape and atoms relaxed, in the same magnetic order, the pressure changes by +1.46 and −1.34 GPa, which is a bulk modulus of 70.0 GPa. Each 1% of volume changes a by 0.37%, b by 0.38% and c by 0.29%, and the angles too.", "The integral of the spin density's size, which is 1.96 μB per atom, changes by −1.78% when squeezed and by +1.71% when stretched, so d ln m/d ln V is 0.87.", "The remaining notes are on the crystal's structure and ground state.", "The crystal's relaxation moved far from the starting structure.", "Another structure of this formula, one built by analogy with a form of NiGe, in space group P6_3/mmc, lies 22 meV per atom below the crystal."]}, "run_times": {"this_property": ["r²SCAN relaxation in a fixed cell, 7 runs (16 atoms, 336 k-points, spin-polarised): from 25 s (1 step) to 61 s (4 steps) on 16 vCPUs, summing to 4.8 min."]}}